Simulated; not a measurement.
{"formula": "BaSiO3", "space_group": "P2_12_12_1", "property": "point defect", "of": {"defect": "interstitial O"}, "method": {"name": "HSE06 supercell at one k-point, with the atoms relaxed from where r²SCAN left them after a search in PBEsol, and corrected for its size, with r²SCAN's changes of energy in a larger supercell of 160 atoms", "program": "VASP 6.6.1, with our DFT code for the band gap and the permittivities, and pydefect 0.10.1 for the correction", "known_error": "This sort of defect wasn't checked systematically, but donors' levels deeper than 0.1 eV were 0.3 eV from measured ones on average, and anion vacancies' 0.5 eV; those tests had no larger supercell and no relaxation in the hybrid."}, "notes": ["Charges from +2 to −2 were calculated, in a supercell of 80 atoms whose images lie 10.8 Å apart. There, at one mean-value k-point, away from Γ, VASP relaxed 31 defect structures with PBEsol, and then, with r²SCAN, the best at each charge that the defect held. A relaxation stops, often at its first step in the second functional, once it is predicted to gain under 4 meV more in the first or 8 meV in the second, and that gain is counted. One that runs out of steps may have up to 50 meV left. The size correction (after Kumagai and Oba) uses a static permittivity of 10.3 to 16.2 by axis.", "Each charge's spin was chosen at a k-point that splits degenerate levels, and in PBEsol unless another came close there, so a higher one may be the true one. Only its likeliest places were calculated, so a lower one may have been missed. Only the nearest neighbours are listed, so longer bonds may be left out.", "The remaining notes are on the crystal's structure and ground state.", "A real form can lie above another if it is made at high pressure or temperature. DFT can also misrank two forms, as r²SCAN puts rutile above anatase, and hcp Co above bcc.", "The gap in r²SCAN is typically 20 to 30% too narrow, by our tests."], "caution": "Some of these results are doubtful; see the notes after them.", "structure": {"cell": {"a": 4.589, "b": 5.618, "c": 12.475}, "sites": [["Ba", "4a", 0.229, 0.1867, 0.1426], ["Si", "4a", 0.1759, 0.8004, 0.9266], ["O", "4a", 0.1771, 0.2794, 0.5434], ["O", "4a", 0.2408, 0.0762, 0.904], ["O", "4a", 0.2436, 0.6141, 0.8329]], "relaxed_in": "r²SCAN", "starting_structure": "a calculated one from the Materials Project"}, "values": {"host_band_gap_eV": 6.39, "stable_charges": null, "transition_levels": [{"charges": "+1/0", "above_valence_band_eV": 0.9, "below_conduction_band_eV": 5.49}, {"charges": "0/-1", "above_valence_band_eV": null, "below_conduction_band_eV": null}, {"charges": "-1/-2", "above_valence_band_eV": null, "below_conduction_band_eV": null}]}, "ground_state": {"method": "r²SCAN", "program": "our DFT code", "energy_above_hull_meV_per_atom": 15, "magnetic_order": "none"}, "notes_on_the_results": {"notes": ["VASP then relaxed the perfect cell and five of the defect's structures in HSE06, on the same lattice. The perfect cell's atoms moved by up to 0.02 Å, which gained 0.02 eV, and the defect's structures were given the same moves beforehand. The valence-band top is the perfect cell's highest level, moved by r²SCAN's step from its k-point to the true top. The gap of 6.39 eV is HSE06's by our DFT code on r²SCAN's structure, plus the 0.01 eV by which relaxing widened it at the cell's k-point.", "The study in r²SCAN has these doubts. A separate search, for the crystal's doping limits, found this defect lower in the first supercell, with a formation energy at the valence-band top of 8.20 eV at a charge of −2. So which charges are stable isn't settled, nor is any level or energy that this undercuts. The hybrid started only from its structures, so a level beside a charge of −1 and −2 isn't settled here either.", "With r²SCAN, VASP also relaxed the states that are stable or nearly so in a larger supercell, of 160 atoms whose images lie 14.5 Å apart, and corrected them likewise. That changed their energies by −0.04 eV at +1, 0.00 eV at 0, +0.09 eV at −1 and +0.05 eV at −2. HSE06 wasn't run in that cell, and its energies at those charges are given the same changes.", "As the Fermi level rises through the gap, the defect's charge seems to go from +1 to 0, then −1, then −2. (+1/0) lies 0.90 eV above the valence-band top and 5.49 eV below the conduction-band bottom. (0/−1) isn't settled, and came out 3.18 eV above the valence-band top and 3.21 eV below the conduction-band bottom. (−1/−2) isn't settled, and came out 3.22 eV above the valence-band top and 3.17 eV below the conduction-band bottom.", "Counting from the valence-band top, the study from r²SCAN's energies, in HSE06's gap of 6.38 eV on r²SCAN's structure, has (+1/0) at 1.05 eV; (0/−1) at 2.97 eV; (−1/−2) at 3.36 eV. Not all of that study's levels are settled.", "At a charge of −2, it has 2 Si at 1.71 to 1.88 Å, and one O atom has moved 1.1 Å away from it. At a charge of −1, with one unpaired electron and 93% of the atoms' spin on two O, it has 1 Si at 1.75 Å, 1 O at 2.05 Å and 2 Ba at 2.55 to 2.62 Å, and one O atom has moved 0.9 Å away from it. At a charge of 0, it has 1 O at 1.46 Å. At a charge of +1, with one unpaired electron and 84% of the atoms' spin on two O, it has 1 O at 1.40 Å.", "At a charge of +2 the run of a structure that isn't among the stable ones in r²SCAN didn't finish soundly, and is left out.", "The defect's own relaxation in HSE06 gained 0.05 eV at +1, 0.02 eV at 0, 0.03 eV at −1 and 0.03 eV at −2.", "The following capture's numbers are only for information, and aren't settled, since its level isn't. At a charge of 0 the defect can capture an electron from the conduction-band bottom, which frees 3.21 eV. The atoms then rearrange, by 23.2 amu^½ Å in mass-weighted distance, and give 4.06 eV to phonons, which is more than that, so it gives off no light. Of that relaxation, 0.25 eV is the correction for the cell's size, mostly for the ions' polarisation beyond it. The motion and its forces are only those within the cell. An atom moves by 1.5 Å or more, so that distance is too long if a like site lies nearer. By the forces that set off that motion, the phonons' mean energy is 20 meV, and so the Huang–Rhys factor is 207. The two states' parabolas cross 0.04 eV up, which is the classical barrier to capture without light. Any error in HSE06's gap passes into these energies.", "In the study in r²SCAN, the last hole at a charge of +1 is bound hardly more deeply, if at all, than one that traps itself in the perfect crystal, which gains 0.98 eV with its self-interaction avoided. So it may belong or pass to the host, and that charge may not be stable. HSE06 often makes so wide a gap too narrow, by a few tenths of an eV or, in the widest, by over 2 eV, so levels may lie further from one edge or both than is given, and one just inside the true gap may be missed.", "The remaining notes are on the crystal's structure and ground state.", "The crystal lies 15 meV per atom above another structure of this formula, one from the Materials Project in space group C2/c."]}, "run_times": {"this_property": ["Our DFT code, r²SCAN single point (20 atoms, 32 k-points): 8 s on 4 vCPUs (AMD EPYC 9R45).", "Our DFT code, HSE06 single point with band energies (20 atoms, 18 k-points, bands at 7 k-points): 71 s on 16 vCPUs (AMD EPYC 9R45).", "Our DFT code, r²SCAN single point with band energies (20 atoms, 64 k-points, bands at 4 k-points): 16 s on 4 vCPUs (Intel Xeon 6975P-C).", "Our DFT code, r²SCAN DFPT Γ-point phonons, permittivity and Born charges with their ground state (20 atoms, 32 k-points, further k-points of its own for the field's response): 47 s on 16 vCPUs (AMD EPYC).", "pydefect, finite-size charge corrections, 36 runs: 2 to 3 s each on 4 vCPUs, summing to 73 s.", "Its runs, timed or not, include those on the perfect crystal, and the semilocal search for the defect's structures."]}}